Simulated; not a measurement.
{"material": "ReGe2", "space_group": "C2/m (12)", "method": "Plane-wave PAW DFT in our DFT code, on a perfect, fully ordered crystal, which may really be disordered, or stable only at another pressure or temperature. The main method, r²SCAN, relaxed it at 0 K within its space group, and searched its primitive cell for a lower electronic or magnetic state. Its Fermi surface is in r²SCAN, PBEsol, LAK (the meta-GGA of Lebeda, Aschebrock and Kümmel), HSE06 and r²SCAN with spin–orbit coupling, all from that structure and any moments, with no further search. Spin–orbit coupling is left out unless it's named. The interpolated bands were cut into sheets at a row of energies, for a thermal mean at 295 K, and Chambers's formula was summed over the electrons' semiclassical orbits on them, without magnetic breakdown. Except in any section on phonons, the scattering isn't calculated. Every state is assumed to have either the same mean free path λ or the same relaxation time, whose size then cancels from the weak-field Hall coefficient.", "definitions": "The Hall tensor R is that of E = (R B) × J, and is negative for electrons. Its mean is a third of its trace. The Hall density is 1/|eR|, from that mean, and counts the carriers only for a single round pocket. ρλ is the resistivity times an equal path, and its mean is that of the mean conductivity. The Hall mobility is the size of the mean R over the mean resistivity, so in an anisotropic metal it mixes directions. It's left out where the anisotropy is extreme, or puts it above the mobility for every choice of axes. The ballistic conductance is per area of the named plane. x lies along a, y in the plane of a and b, and z at right angles to both.", "tests": "Our tests, as shares of a Hall tensor's largest component (or of 0.5e-10 m³/C, if that is more), for assumed scattering: in the main method, finer meshes and sheets moved about 4,000 metals' tensors at 0 K by a median 0.3%, about one in 100 by over 10%, and the worst by 56%. Our own sum over the triangles stands in for the orbits where the usual sheets failed, where ρλ differs over tenfold between directions, or where the tensors at 0 and 295 K lie very far apart. In PBEsol, VASP with BoltzTraP2 repeated 131 cells of up to 8 atoms within a median 2.5% for equal paths and 5% for equal times, though a tenth were over about 20% off, and the worst 73%. The finer settings moved the mean transverse magnetoresistance at 100 T nm by a median 0.3% of itself and up to 20%, where it's over 0.001%. HSE06's k-mesh is twice as coarse as the others', and neither it nor the phonons' meshes were tested.", "lab_check": "Our Hall coefficients missed their lab check, which was fixed beforehand for equal paths. In 15 nonmagnetic compounds at room temperature, two of them silicides and none an aluminide, the main method's differed from the measured ones by a median 59%, with one sign wrong, and 5 of 14 elements' signs were wrong too. For equal times the compounds' differed by 57%, with no sign wrong. With the phonons' own scattering they differed by 39%, with no sign wrong, in the 14 that gave a value. Most of the measurements are of films or were read off figures, and three doubtful ones were left out. Other studies of three of our worst misses, which we looked for only afterwards, differ from those used by up to tenfold and lie nearer to ours, so these figures may overstate our errors up to twofold.", "doubts": ["Some of these results are doubtful; see the notes after them."], "with_the_phonons'_scattering": "Its phonons weren't calculated, so its stability is unchecked too.", "Hall_coefficient_at_295_K_for_assumed_scattering_1e-10_m3_C": {"r²SCAN": {"equal_mean_free_paths": {"xx": -0.885, "xz": 2.58, "yy": 11.9, "zx": 4.35, "zz": -1.66, "mean": 3.11}, "equal_relaxation_times": {"xx": 0.72, "xz": -1.11, "yy": 7.42, "zx": 1.46, "zz": 6.49, "mean": 4.88}}, "PBEsol": {"equal_mean_free_paths": {"xx": 0.247, "xz": 1.02, "yy": 7.78, "zx": 2.64, "zz": 2.71, "mean": 3.58}, "equal_relaxation_times": {"xx": 2.13, "xz": -1.88, "yy": 4.74, "zx": 0.164, "zz": 8.02, "mean": 4.96}}, "LAK": {"equal_mean_free_paths": {"xx": -1.01, "xz": 3.88, "yy": 12.7, "zx": 4.81, "zz": -7.7, "mean": 1.34}, "equal_relaxation_times": {"xx": -1.76, "xz": -0.557, "yy": 8.38, "zx": 2.2, "zz": 3.67, "mean": 3.43}}, "HSE06": {"equal_mean_free_paths": {"xx": -15.8, "xz": 13.2, "yy": 19.9, "zx": 26.8, "zz": -23.8, "mean": -6.59}, "equal_relaxation_times": {"xx": -21.0, "xz": 9.21, "yy": 12.1, "zx": 31.2, "zz": -7.55, "mean": -5.5}}, "r²SCAN with spin–orbit coupling": {"equal_mean_free_paths": {"xx": -11.3, "xz": 4.26, "yy": 17.3, "zx": 13.8, "zz": -2.59, "mean": 1.12}, "equal_relaxation_times": {"xx": -19.1, "xz": 1.31, "yy": 4.51, "zx": 18.7, "zz": 0.974, "mean": -4.55}}}, "its_mean_for_equal_paths": {"sign": "The methods disagree on its sign.", "range_across_methods_1e-10_m3_C": 10.2, "as_percent_of_their_mean_size": 320.0, "equal_times_give_the_opposite_sign_in": ["r²SCAN with spin–orbit coupling"]}, "from_that_mean": {"r²SCAN": {"sign": "as of holes", "Hall_density_1e22_per_cm3": 2.01, "Hall_density_per_atom": 0.323, "Hall_mobility_for_each_nm_of_path_cm2_V_s": 0.836}, "PBEsol": {"sign": "as of holes", "Hall_density_1e22_per_cm3": 1.74, "Hall_density_per_atom": 0.281, "Hall_mobility_for_each_nm_of_path_cm2_V_s": 1.08}, "LAK": {"sign": "as of holes", "Hall_density_1e22_per_cm3": 4.64, "Hall_density_per_atom": 0.748, "Hall_mobility_for_each_nm_of_path_cm2_V_s": 0.317}, "HSE06": {"sign": "as of electrons", "Hall_density_1e22_per_cm3": 0.947, "Hall_density_per_atom": 0.152, "Hall_mobility_for_each_nm_of_path_cm2_V_s": 1.23}}, "by_band_in_r²SCAN_for_equal_paths": {"about": "The bands near the Fermi level, upwards in energy, but for those with next to no part. Two that a screw axis sticks together on a face of the zone count as one.", "bands": [{"percent_of_the_conductivity": 0.0, "part_of_the_mean_Hall_coefficient_1e-10_m3_C": 0.034}, {"percent_of_the_conductivity": 52.1, "part_of_the_mean_Hall_coefficient_1e-10_m3_C": 18.8}, {"percent_of_the_conductivity": 47.8, "part_of_the_mean_Hall_coefficient_1e-10_m3_C": -15.7}]}, "magnetoresistance": {"about": "The rise of the resistivity in a field, in % and to no finer than 0.001, for equal paths. It depends only on the field times the path. A mean is over fields and currents along x, y and z. These values have no lab check.", "transverse_mean": {"r²SCAN": {"100 T nm": 2.4, "1000 T nm": 68.0}, "PBEsol": {"100 T nm": 2.7, "1000 T nm": 72.0}, "LAK": {"100 T nm": 2.4, "1000 T nm": 66.0}, "HSE06": {"100 T nm": 1.9, "1000 T nm": 59.0}, "r²SCAN with spin–orbit coupling": {"100 T nm": 1.6, "1000 T nm": 65.0}}, "longitudinal_mean": {"r²SCAN": {"100 T nm": 0.88, "1000 T nm": 16.0}, "PBEsol": {"100 T nm": 1.0, "1000 T nm": 18.0}, "LAK": {"100 T nm": 0.84, "1000 T nm": 15.0}, "HSE06": {"100 T nm": 0.6, "1000 T nm": 13.0}, "r²SCAN with spin–orbit coupling": {"100 T nm": 0.47, "1000 T nm": 11.0}}, "in_r²SCAN_at_100_T_nm": {"field along x": {"current along x": 1.4, "current along y": 4.2, "current along z": 2.9}, "field along y": {"current along x": 2.0, "current along y": 0.45, "current along z": 1.5}, "field along z": {"current along x": 2.0, "current along y": 1.9, "current along z": 0.79}}}, "Fermi_surface": {"r²SCAN": {"rho_lambda_1e-16_ohm_m2": {"xx": 52.1, "xz": 11.9, "yy": 47.9, "zx": 11.9, "zz": 28.7, "mean": 37.2}, "mean_speed_1e5_m_s": 2.62, "ballistic_conductance_1e15_S_m2": {"(001)": 0.254, "(100)": 0.157, "(010)": 0.168, "(110)": 0.166, "(101)": 0.209, "(011)": 0.188, "(111)": 0.181}}, "PBEsol": {"rho_lambda_1e-16_ohm_m2": {"xx": 43.0, "xz": 10.3, "yy": 43.5, "zx": 10.3, "zz": 26.2, "mean": 33.0}, "mean_speed_1e5_m_s": 2.58, "ballistic_conductance_1e15_S_m2": {"(001)": 0.28, "(100)": 0.179, "(010)": 0.186, "(110)": 0.186, "(101)": 0.232, "(011)": 0.208, "(111)": 0.202}}, "LAK": {"rho_lambda_1e-16_ohm_m2": {"xx": 60.9, "xz": 12.9, "yy": 56.1, "zx": 12.9, "zz": 31.3, "mean": 42.3}, "mean_speed_1e5_m_s": 2.63, "ballistic_conductance_1e15_S_m2": {"(001)": 0.227, "(100)": 0.139, "(010)": 0.144, "(110)": 0.144, "(101)": 0.188, "(011)": 0.164, "(111)": 0.16}}, "HSE06": {"rho_lambda_1e-16_ohm_m2": {"xx": 84.8, "xz": 17.5, "yy": 77.6, "zx": 17.5, "zz": 36.8, "mean": 53.5}, "mean_speed_1e5_m_s": 2.82, "ballistic_conductance_1e15_S_m2": {"(001)": 0.186, "(100)": 0.107, "(010)": 0.103, "(110)": 0.104, "(101)": 0.152, "(011)": 0.13, "(111)": 0.129}}, "r²SCAN with spin–orbit coupling": {"rho_lambda_1e-16_ohm_m2": {"xx": 83.4, "xz": 24.8, "yy": 87.1, "zx": 24.8, "zz": 41.5, "mean": 54.1}, "mean_speed_1e5_m_s": 2.43, "ballistic_conductance_1e15_S_m2": {"(001)": 0.188, "(100)": 0.0989, "(010)": 0.101, "(110)": 0.101, "(101)": 0.144, "(011)": 0.121, "(111)": 0.117}}}, "at_0_K": {"Hall_coefficient_1e-10_m3_C": {"r²SCAN": {"equal_mean_free_paths": {"xx": -1.68, "xz": 2.82, "yy": 11.5, "zx": 3.81, "zz": -4.6, "mean": 1.75}, "equal_relaxation_times": {"xx": -1.71, "xz": -0.786, "yy": 6.52, "zx": 2.5, "zz": 4.55, "mean": 3.12}}, "LAK": {"equal_mean_free_paths": {"xx": -0.04, "xz": 5.29, "yy": 11.7, "zx": 4.73, "zz": -13.6, "mean": -0.652}, "equal_relaxation_times": {"xx": -4.36, "xz": -0.014, "yy": 7.72, "zx": 3.44, "zz": 1.04, "mean": 1.47}}, "HSE06": {"equal_mean_free_paths": {"xx": -18.5, "xz": 16.2, "yy": 20.5, "zx": 29.1, "zz": -38.2, "mean": -12.1}, "equal_relaxation_times": {"xx": -27.1, "xz": 11.9, "yy": 10.8, "zx": 37.0, "zz": -16.9, "mean": -11.0}}, "r²SCAN with spin–orbit coupling": {"equal_mean_free_paths": {"xx": -21.9, "xz": 4.23, "yy": 21.8, "zx": 25.0, "zz": 2.21, "mean": 0.697}, "equal_relaxation_times": {"xx": -33.4, "xz": 1.33, "yy": 1.01, "zx": 28.5, "zz": -3.74, "mean": -12.1}}}, "largest_change_of_a_component_with_finer_meshes_and_sheets_in_r²SCAN": {"equal_mean_free_paths": {"1e-10_m3_C": 0.027, "percent_of_the_largest_component": 0.2}, "equal_relaxation_times": {"1e-10_m3_C": 0.039, "percent_of_the_largest_component": 0.6}}}, "copper_calculated_likewise": {"Hall_coefficient_at_295_K_1e-10_m3_C": {"with_the_phonons'_scattering": {"r²SCAN": -0.399, "PBEsol": -0.389, "RPBE": -0.477}, "equal_mean_free_paths": {"r²SCAN": -0.357, "PBEsol": -0.358, "LAK": -0.35, "HSE06": -0.375}, "equal_relaxation_times": {"r²SCAN": -0.452, "PBEsol": -0.453, "LAK": -0.444, "HSE06": -0.472}}, "transverse_magnetoresistance_at_100_T_nm_percent": {"r²SCAN": 0.027, "PBEsol": 0.027, "LAK": 0.027, "HSE06": 0.028}}, "structure_in_r²SCAN": {"conventional_cell": {"lengths_A": [9.0457, 3.2121, 7.5198], "angles_deg": [90.0, 117.85, 90.0]}, "primitive_vectors_A": [[4.5228, -1.606, 0.0], [4.5228, 1.606, 0.0], [-3.5125, 0.0, 6.6491]], "fractional_sites": [["Re", 0.1503, 0.1503, 0.1899], ["Re", 0.8497, 0.8497, 0.8101], ["Ge", 0.1498, 0.1498, 0.5404], ["Ge", 0.8502, 0.8502, 0.4596], ["Ge", 0.4001, 0.4001, 0.1118], ["Ge", 0.5999, 0.5999, 0.8882]]}, "notes_on_the_results": {"doubts": ["For a field along at least one axis, the Hall coefficient's sign depends on the scattering.", "In r²SCAN its bands' parts of the mean Hall coefficient for equal paths nearly cancel, so unequal scattering could change even its sign.", "In r²SCAN its ρλ differs 2.4-fold between directions, so a polycrystal's Hall coefficient can lie far from this mean."]}, "run_times": ["r²SCAN relaxation of the crystal, with a search for lower electronic states, in our DFT code (6 atoms): 265 s on 32 vCPUs (AMD EPYC 9755).", "r²SCAN Fermi sheets at 295 K, with their orbits in a magnetic field, in our DFT code (6 atoms): 102 s on 16 vCPUs (AMD EPYC).", "r²SCAN Fermi sheets at 0 K, with their orbits in a magnetic field, in our DFT code, 2 runs (6 atoms): 24 to 56 s each on 16 vCPUs (AMD EPYC).", "PBEsol Fermi sheets at 295 K, with their orbits in a magnetic field, in our DFT code (6 atoms): 104 s on 16 vCPUs (Intel Xeon).", "LAK Fermi sheets at 295 K, with their orbits in a magnetic field, in our DFT code (6 atoms): 71 s on 16 vCPUs (AMD EPYC).", "LAK Fermi sheets at 0 K, with their orbits in a magnetic field, in our DFT code (6 atoms): 37 s on 16 vCPUs (AMD EPYC).", "HSE06 Fermi sheets at 295 K, with their orbits in a magnetic field, in our DFT code (6 atoms): 80 s on 16 vCPUs (AMD EPYC).", "HSE06 Fermi sheets at 0 K, with their orbits in a magnetic field, in our DFT code (6 atoms): 55 s on 16 vCPUs (AMD EPYC).", "r²SCAN with spin–orbit coupling Fermi sheets at 295 K, with their orbits in a magnetic field, in our DFT code (6 atoms): 196 s on 16 vCPUs (Intel Xeon).", "r²SCAN with spin–orbit coupling Fermi sheets at 0 K, with their orbits in a magnetic field, in our DFT code (6 atoms): 76 s on 16 vCPUs (AMD EPYC)."]}